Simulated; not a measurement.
{"series": "The B step (close-packed, with a triangular microfacet) on Ti-ended TiN(111)", "what_changes": "the terraces' width", "about": "These values are gathered from the members' own records, and the series may have further members that aren't given here. A pair of members is compared in the methods that have both. The methods disagree on it if two put it in opposite orders, each by more than any stated margin, and it's otherwise too close to tell if one is within that margin. Signs are counted likewise. A percentage is null where the mean size is within the margin. Agreement between methods doesn't show that they're right.", "quantities": [{"quantity": "the step's energy, in meV/Å, with its lowest ending and the chemical potentials midway", "methods_and_checks": ["Single points in VASP on PBEsol's structures, each stretched to the method's own bulk lattice, at 0 K and with no reconstruction. The slabs are about 18 Å thick, with 0.3 eV of smearing. Only 2 endings were tried, and others can lie lower. The A step alone had one with a further row of N added to its terraces or taken from them, so its edge can be unlike the other steps'. The method missed our check against 13 measured step energies: r²SCAN+rVV10 was within 20% on Cu, Ag, Pt and Pb, but far off on TiN(111) and Nb(110). Its dipoles were 28% and 76% under two measured ones."], "members": [{"member": "6.0 Å, on (331)", "note": "Of the first ending: In r²SCAN+rVV10, spin lowers the thinner slab by 60 meV for each period of step, so that method's values, which are without spin, aren't of its lowest state. The other methods weren't tried with spin. The energy is negative in r²SCAN+rVV10, PBEsol, RPBE and LDA, by which the unreconstructed terrace may be unstable against forming steps.", "r²SCAN+rVV10": -180.2, "PBEsol": -151.6, "RPBE": -152.4, "LDA": -165.8}, {"member": "8.6 Å, on (221)", "note": "Of the first ending: In r²SCAN+rVV10, spin lowers the thinner slab by 57 meV for each period of step, so that method's values, which are without spin, aren't of its lowest state. The other methods weren't tried with spin. The energy is negative in r²SCAN+rVV10, PBEsol, RPBE and LDA, by which the unreconstructed terrace may be unstable against forming steps.", "r²SCAN+rVV10": -212.6, "PBEsol": -177.5, "RPBE": -177.9, "LDA": -191.8}, {"member": "11.2 Å, on (553)", "note": "Of the first ending: In r²SCAN+rVV10, spin lowers the thinner slab by 81 meV for each period of step, so that method's values, which are without spin, aren't of its lowest state. The other methods weren't tried with spin. The energy is negative in r²SCAN+rVV10, PBEsol, RPBE and LDA, by which the unreconstructed terrace may be unstable against forming steps.", "r²SCAN+rVV10": -213.8, "PBEsol": -176.9, "RPBE": -178.1, "LDA": -190.8}, {"member": "13.8 Å, on (332)", "note": "Of the first ending: In r²SCAN+rVV10, spin lowers the thinner slab by 165 meV for each period of step, so that method's values, which are without spin, aren't of its lowest state. The other methods weren't tried with spin. The energy is negative in r²SCAN+rVV10, PBEsol, RPBE and LDA, by which the unreconstructed terrace may be unstable against forming steps.", "r²SCAN+rVV10": -210.8, "PBEsol": -173.6, "RPBE": -175.7, "LDA": -187.0}], "agreement": {"margin": 3.0, "all methods": {"on_each_member's_sign": {"agree": 4, "disagree": 0}, "on_each_pair's_order": {"agree": 3, "disagree": 0, "too_close_to_tell": 3}}, "PBEsol against r²SCAN+rVV10": {"on_each_member's_sign": {"agree": 4, "disagree": 0}, "on_each_pair's_order": {"agree": 3, "disagree": 0, "too_close_to_tell": 3}, "mean_difference": 34.5, "mean_absolute_difference_as_percent_of_the_mean_size": 16.9, "mean_absolute_difference_in_changes_between_members_as_percent_of_their_mean_size": 26.9}, "RPBE against r²SCAN+rVV10": {"on_each_member's_sign": {"agree": 4, "disagree": 0}, "on_each_pair's_order": {"agree": 3, "disagree": 0, "too_close_to_tell": 3}, "mean_difference": 33.3, "mean_absolute_difference_as_percent_of_the_mean_size": 16.3, "mean_absolute_difference_in_changes_between_members_as_percent_of_their_mean_size": 23.5}, "LDA against r²SCAN+rVV10": {"on_each_member's_sign": {"agree": 4, "disagree": 0}, "on_each_pair's_order": {"agree": 3, "disagree": 0, "too_close_to_tell": 3}, "mean_difference": 20.5, "mean_absolute_difference_as_percent_of_the_mean_size": 10.0, "mean_absolute_difference_in_changes_between_members_as_percent_of_their_mean_size": 29.6}}}, {"quantity": "the step's dipole, in debye for each period, with its lowest ending and the chemical potentials midway", "methods_and_checks": ["Single points in VASP on PBEsol's structures, each stretched to the method's own bulk lattice, at 0 K and with no reconstruction. The slabs are about 18 Å thick, with 0.3 eV of smearing. Only 2 endings were tried, and others can lie lower. The A step alone had one with a further row of N added to its terraces or taken from them, so its edge can be unlike the other steps'. The method missed our check against 13 measured step energies: r²SCAN+rVV10 was within 20% on Cu, Ag, Pt and Pb, but far off on TiN(111) and Nb(110). Its dipoles were 28% and 76% under two measured ones."], "members": [{"member": "6.0 Å, on (331)", "note": "Of the first ending: In r²SCAN+rVV10, spin lowers the thinner slab by 60 meV for each period of step, so that method's values, which are without spin, aren't of its lowest state. The other methods weren't tried with spin. The energy is negative in r²SCAN+rVV10, PBEsol, RPBE and LDA, by which the unreconstructed terrace may be unstable against forming steps.", "LDA": 0.406}, {"member": "8.6 Å, on (221)", "note": "Of the first ending: In r²SCAN+rVV10, spin lowers the thinner slab by 57 meV for each period of step, so that method's values, which are without spin, aren't of its lowest state. The other methods weren't tried with spin. The energy is negative in r²SCAN+rVV10, PBEsol, RPBE and LDA, by which the unreconstructed terrace may be unstable against forming steps.", "LDA": 0.379}, {"member": "11.2 Å, on (553)", "note": "Of the first ending: In r²SCAN+rVV10, spin lowers the thinner slab by 81 meV for each period of step, so that method's values, which are without spin, aren't of its lowest state. The other methods weren't tried with spin. The energy is negative in r²SCAN+rVV10, PBEsol, RPBE and LDA, by which the unreconstructed terrace may be unstable against forming steps.", "LDA": 0.377}, {"member": "13.8 Å, on (332)", "note": "Of the first ending: In r²SCAN+rVV10, spin lowers the thinner slab by 165 meV for each period of step, so that method's values, which are without spin, aren't of its lowest state. The other methods weren't tried with spin. The energy is negative in r²SCAN+rVV10, PBEsol, RPBE and LDA, by which the unreconstructed terrace may be unstable against forming steps.", "LDA": 0.384}]}]}